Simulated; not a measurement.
{"formula": "LaCuS2", "space_group": "P2_1/c", "property": "point defect", "of": {"defect": "Cu on La's site"}, "method": {"name": "HSE06 supercell at one k-point, with the atoms held where r²SCAN left them after a search in PBEsol, and corrected for its size", "program": "VASP 6.6.1, with our DFT code for the band gap and the permittivities, and pydefect 0.10.1 for the correction", "known_error": "This sort of defect wasn't checked systematically, but donors' levels deeper than 0.1 eV were 0.3 eV from measured ones on average, and anion vacancies' 0.5 eV."}, "notes": ["Charges from +4 to −4 were calculated, in a supercell of 48 atoms whose images lie 9.9 Å apart. There, at one mean-value k-point, away from Γ, VASP relaxed 36 defect structures with PBEsol, and then, with r²SCAN, the best at each charge that the defect held. A relaxation stops, often at its first step in the second functional, once it is predicted to gain under 4 meV more in the first or 8 meV in the second, and that gain is counted. One that runs out of steps may have up to 50 meV left. The size correction (after Kumagai and Oba) uses a static permittivity of 16.2 to 20.0 by axis.", "The remaining notes are on the crystal's structure and ground state.", "A real form can lie above another if it is made at high pressure or temperature. DFT can also misrank two forms, as r²SCAN puts rutile above anatase, and hcp Co above bcc.", "r²SCAN puts Cu's and Ag's filled d levels too high, so such a compound's gap is typically 0.6 to 1.1 eV too narrow, and can close."], "caution": "Some of these results are doubtful; see the notes after them.", "structure": {"cell": {"a": 6.618, "b": 7.311, "c": 6.929, "beta": 98.05}, "sites": [["La", "4e", 0.1898, 0.0534, 0.301], ["Cu", "4e", 0.4258, 0.6608, 0.4496], ["S", "4e", 0.092, 0.7261, 0.4984], ["S", "4e", 0.4156, 0.1173, 0.725]], "relaxed_in": "r²SCAN", "starting_structure": "a measured one from the Crystallography Open Database"}, "values": {"host_band_gap_eV": 2.19, "stable_charges": null, "transition_levels": [{"charges": "-1/-2", "above_valence_band_eV": 0.93, "below_conduction_band_eV": 1.27}]}, "ground_state": {"method": "r²SCAN", "program": "our DFT code", "energy_above_hull_meV_per_atom": 12, "magnetic_order": "none"}, "notes_on_the_results": {"notes": ["VASP then ran HSE06 on five of the defect's structures and on the perfect cell, with the atoms held. Those are the states that were stable in r²SCAN or might become so, and the hybrid hasn't tested any other charge. The valence-band top is the perfect cell's highest level, moved by r²SCAN's step from its k-point to the true top, and the gap of 2.2 eV is HSE06's by our DFT code.", "At a charge of 0 it was run only without spin, between two states that have spin. So a lower state there may have been missed, and the level that skips it isn't settled.", "A charge of +1 isn't counted, since its last carriers are probably the band's own, which only so small a cell holds near the defect.", "A carrier is widely spread in the hybrid. In so small a cell its exchange with itself and the size correction then make its level too deep, so that isn't settled.", "As the Fermi level rises through the gap, the defect's charge seems to go from +1 to −1, then −2. (+1/−1) isn't settled, and came out 0.04 eV above the valence-band top and 2.16 eV below the conduction-band bottom. It takes more than one electron at once, but there the charge 0 lies 0.02 eV higher, so near that a negative U isn't shown. (−1/−2) lies 0.93 eV above the valence-band top and 1.27 eV below the conduction-band bottom.", "Counting from the valence-band top, the study from r²SCAN's energies, in the same gap, has (0/−1) at 0.53 eV; (−1/−2) at 1.01 eV.", "At a charge of −2, it has 4 S at 2.26 to 3.02 Å and 1 Cu at 2.72 Å, where La had 7 S at 2.87 to 3.14 Å and 3 Cu at 3.36 to 3.45 Å (of which 3 Cu are now 4.04 to 4.81 Å away and 4 S are now 3.27 to 4.98 Å away), and lies 2.2 Å off the site. At a charge of −1, with one unpaired electron and 49% of the atoms' spin on one Cu, it has 4 S at 2.30 to 2.65 Å and 1 Cu at 3.38 Å, where La had 7 S at 2.87 to 3.14 Å and 3 Cu at 3.36 to 3.45 Å (of which 2 Cu are now 3.81 to 4.26 Å away and 3 S are now 3.98 to 4.14 Å away), and lies 1.4 Å off the site, and one Cu atom has moved 1.1 Å towards the defect's site. At a charge of +1, with one unpaired electron and 36% of the atoms' spin on three Cu, it has 4 S at 2.26 to 2.61 Å and 1 Cu at 3.39 Å, where La had 7 S at 2.87 to 3.14 Å and 3 Cu at 3.36 to 3.45 Å (of which 2 Cu are now 3.80 to 4.27 Å away and 3 S are now 3.96 to 4.21 Å away), and lies 1.4 Å off the site, and one Cu atom has moved 1.3 Å towards the defect's site.", "At a charge of +1 a carrier has a wide orbital, which in so small a cell gains up to 0.13 eV too much by exchange with itself, so it may be bound that much less.", "Where Cu has a partly filled d or f shell, its levels are less sure, since its structures and spins are r²SCAN's, and a hybrid too can misplace such a shell. Much of the conduction-band bottom lies on La, whose 4f levels r²SCAN misplaces, so the defect's levels are less sure than usual.", "At a charge of −2 it has moved so far that it is really an interstitial beside a vacancy. Places off the site weren't searched at a charge of −2, and so small an ion may lie lower at one. Only the nearest neighbours are listed, so longer bonds may be left out.", "The remaining notes are on the crystal's structure and ground state.", "The crystal lies 12 meV per atom above another structure of this formula, one from our own calculations in space group Pnma."]}, "run_times": {"this_property": ["Our DFT code, r²SCAN single point (16 atoms, 36 k-points): 17 s on 4 vCPUs (AMD EPYC).", "Our DFT code, HSE06 single point (16 atoms, 36 k-points): 2.6 min on 16 vCPUs (AMD EPYC).", "Our DFT code, r²SCAN single point with band energies (16 atoms, 60 k-points, bands at 4 k-points): 18 s on 4 vCPUs (AMD EPYC).", "Our DFT code, r²SCAN DFPT Γ-point phonons, permittivity and Born charges with their ground state (16 atoms, 48 k-points, 5×5×5 k-mesh for the density and further k-points of its own for the field's response): 2.1 min on 16 vCPUs (AMD EPYC).", "pydefect, finite-size charge corrections, 45 runs: 2 to 4 s each on 4 vCPUs, summing to 1.8 min.", "Its runs, timed or not, include those on the perfect crystal, and the semilocal search for the defect's structures."]}}